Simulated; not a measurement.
{"formula": "FeNi", "space_group": "C2/m", "property": "magnetocrystalline anisotropy and orbital moments", "method": {"name": "r²SCAN with spin–orbit coupling, in the projected form, by second variation, summed by tetrahedra", "program": "dft", "known_error": "On 20 ferromagnetic metals in our tests, given their measured structures and orders, it had the measured easy direction for 16 and the anisotropy constant within a factor of two for 10, but another order can reverse its sign. r²SCAN has no unique form for spins that can tilt. On 60 random magnets with small cells, in the DFT code but with smearing, older PAW data and coarser k-meshes, the spin–orbit part in its multicollinear form, which we trust less, differed from the projected form's by a median of 21%, and had the other sign for 6. In the projected form, second variation came within 10% of self-consistent runs for 56 of the 58 of those that had both."}, "notes": ["The anisotropy field is 2K/M, the magnetic hardness is √(K/μ₀M²), and the bound on the energy product is for a coercivity as large as that field.", "The anisotropy is for 0 K, and includes the dipolar energy. We haven't tested the orbital moments against measurements.", "The remaining notes are on the crystal's structure and ground state.", "r²SCAN puts the magnetic metals Cr, Fe and Co too low in energy beside many of their compounds, so one that has been made can seem unstable, most of all where that element is among its competing phases.", "r²SCAN can give a metal moments that are too large, or that the real one lacks, and can choose the wrong order."], "caution": "The crystal's structure or ground state is in some doubt; see the notes after the results.", "values": {"anisotropy_constant_MJ_per_m3": 0.52, "anisotropy_energy_meV_per_magnetic_atom": 0.036, "easy_axis": "[1 0 0.78]", "hard_axis": "[−0.13 0 1]", "direction_is_clear_of_the_k_point_error": true, "anisotropy_field_T": 0.7, "magnetic_hardness_parameter": 0.43, "bound_on_the_energy_product_kJ_per_m3": 645, "spin_magnetisation_T": 1.86, "orbital_moments_μB": {"spins along [1 0 0.78]": {"Fe": 0.052, "Ni": 0.049}, "spins along b": {"Fe": 0.047, "Ni": 0.048}}}, "measured": ["Measured on FeNi (L1_0, P4/mmm): magnetic anisotropy constant 1.3 MJ/m³ (298 K).", "Measured on FeNi (L1_0, P4/mmm): magnetic anisotropy constant 1.3 MJ/m³ (uniaxial Ku, partially ordered, order parameter 0.4).", "Measured on Ni50Fe50 (Fm-3m): saturation magnetisation 1.6 T (nominal composition, typical value).", "Measured on Fe50Ni50 (Fm-3m): saturation magnetisation 1.6 T (300 K, saturation flux density, quasi-static)."], "structure": {"cell": {"a": 8.32, "b": 2.516, "c": 4.359, "beta": 99.94}, "sites": [["Fe", "4i", 0.1212, 0, 0.3557], ["Ni", "4i", 0.3718, 0, 0.1352]], "relaxed_in": "r²SCAN", "starting_structure": "a calculated one from the Alexandria database"}, "ground_state": {"method": "r²SCAN", "program": "dft", "energy_above_hull_meV_per_atom": 46, "magnetic_order": "ferromagnetic"}, "notes_on_the_results": {"notes": ["Spin–orbit coupling is added to the collinear state by second variation. In r²SCAN the spin moments within atomic spheres are Fe 2.97, Ni 0.79 μB. The magnetic atoms are taken to be those of Fe and Ni.", "The easiest direction is [1 0 0.78]. Spins along b cost 0.0363 meV per magnetic atom more, and along [−0.13 0 1], the hardest, 0.0513. The barrier between the first two is K = 0.52 MJ/m³, to within about 0.02 from the k-points and how they are summed.", "In meV per magnetic atom, the energy along b less that along [1 0 0.78] is made of +0.044 from spin–orbit coupling in second variation with smearing, −0.001 from removing the smearing and −0.007 from the dipolar fields between the atoms (without a sample's shape). Half the change in each element's spin–orbit energy is Fe +0.057, Ni −0.014. That splits what two elements cause together equally between them, and would add up to the first part if second order were exact.", "Orbital moments are means over a site's atoms, projected on orthogonalised (Löwdin) atomic orbitals, in second variation, and positive where parallel to the atom's spin.", "The dipolar part is summed over the spin density of the run without spin–orbit coupling. It leaves out each atom's field on itself, taking an atom to be all the points that lie nearest to it.", "In its projected form, r²SCAN sees the spin density only along the direction that is being tested, so a tilt of the spins away from that direction has no exchange field.", "The finest k-mesh has 7,776 points. The directions' energies are summed on it by tetrahedra, which have no smearing but converge more slowly with the k-mesh. The density, the spin and orbital moments and the elements' shares have a Gaussian smearing of 0.1 eV. The PAW data and the cutoff, of 561 eV, are the defaults of the DFT code.", "The remaining notes are on the crystal's structure and ground state.", "The crystal lies 46 meV per atom above another structure of this formula, a measured one (COD 9010017) in space group P4/mmm."]}, "run_times": {"this_property": ["r²SCAN single point (4 atoms, 972 k-points, spin-polarised): 15 s on 4 vCPUs (Intel Xeon).", "NumPy and SciPy, dipolar sum over the spin density: 1 s on 4 vCPUs (Intel Xeon).", "r²SCAN single point with force-theorem magnetic anisotropy, continued from the converged state (4 atoms, 972 k-points, 7,776-point k-mesh for the non-self-consistent bands, spin-polarised): 2.8 min on 4 vCPUs (Intel Xeon).", "Together these used 12 vCPU-minutes."]}}